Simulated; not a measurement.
{"formula": "Cu6As4S9", "space_group": "P1", "property": "point defect", "of": {"defect": "As vacancy", "site": ["As", "1a", 0.2558, 0.7536, 0.999]}, "method": {"name": "HSE06 supercell at one k-point, with the atoms held where r²SCAN left them after a search in PBEsol, and corrected for its size", "program": "VASP 6.6.1, with our DFT code for the band gap and the permittivities, and pydefect 0.10.1 for the correction"}, "notes": ["Only the nearest neighbours are listed, so longer bonds may be left out.", "The remaining notes are on the crystal's structure and ground state.", "r²SCAN puts Cu's and Ag's filled d levels too high, so such a compound's gap is typically 0.6 to 1.1 eV too narrow, and can close."], "caution": "Some of these results are doubtful; see the notes after them.", "structure": {"cell": {"a": 9.078, "b": 9.07, "c": 9.829, "alpha": 90.11, "beta": 107.75, "gamma": 109.44}, "sites": [["Cu", "1a", 0, 0, 0], ["Cu", "1a", 0.0441, 0.3502, 0.8063], ["Cu", "1a", 0.1327, 0.0503, 0.3971], ["Cu", "1a", 0.3369, 0.4508, 0.5994], ["Cu", "1a", 0.378, 0.7764, 0.4043], ["Cu", "1a", 0.4468, 0.143, 0.1904], ["Cu", "1a", 0.4979, 0.4978, 0.9969], ["Cu", "1a", 0.5759, 0.1692, 0.6014], ["Cu", "1a", 0.647, 0.5259, 0.3848], ["Cu", "1a", 0.6911, 0.9051, 0.1918], ["Cu", "1a", 0.8043, 0.5962, 0.8066], ["Cu", "1a", 0.8518, 0.9369, 0.6099], ["As", "1a", 0.091, 0.6983, 0.6134], ["As", "1a", 0.1764, 0.3894, 0.2177], ["As", "1a", 0.2558, 0.7536, 0.999], ["As", "1a", 0.2811, 0.0657, 0.7817], ["As", "1a", 0.5095, 0.8319, 0.7843], ["As", "1a", 0.756, 0.2549, 1.0007], ["As", "1a", 0.8713, 0.2854, 0.3738], ["As", "1a", 0.9286, 0.6106, 0.2052], ["S", "1a", 0.054, 0.1022, 0.8004], ["S", "1a", 0.0816, 0.4387, 0.5982], ["S", "1a", 0.1313, 0.7963, 0.3941], ["S", "1a", 0.2015, 0.1509, 0.2019], ["S", "1a", 0.2493, 0.4914, 1.0094], ["S", "1a", 0.3359, 0.1976, 0.6002], ["S", "1a", 0.4014, 0.5328, 0.3963], ["S", "1a", 0.4363, 0.8856, 0.2058], ["S", "1a", 0.4889, 0.2433, 0.9887], ["S", "1a", 0.549, 0.5988, 0.7955], ["S", "1a", 0.5932, 0.9258, 0.5995], ["S", "1a", 0.6343, 0.2735, 0.4048], ["S", "1a", 0.6999, 0.6543, 0.1972], ["S", "1a", 0.7409, 0.9893, 0.9866], ["S", "1a", 0.7831, 0.3352, 0.7942], ["S", "1a", 0.8367, 0.6815, 0.5946], ["S", "1a", 0.8799, 0.0429, 0.4027], ["S", "1a", 0.9964, 0.7473, 0.0107]], "relaxed_in": "r²SCAN", "starting_structure": "a measured one from the Crystallography Open Database"}, "values": {"host_band_gap_eV": 1.11, "stable_charges": [1, -1, -2, -3], "further_charges_may_be_stable": true, "transition_levels": [{"charges": "+1/-1", "above_valence_band_eV": 0.06, "below_conduction_band_eV": 1.05}, {"charges": "-1/-2", "above_valence_band_eV": null, "below_conduction_band_eV": null}, {"charges": "-2/-3", "above_valence_band_eV": null, "below_conduction_band_eV": null}]}, "ground_state": {"method": "r²SCAN", "program": "our DFT code", "energy_above_hull_meV_per_atom": 32, "magnetic_order": "none"}, "notes_on_the_results": {"notes": ["Charges from +1 to −3 were calculated, in a supercell of 76 atoms whose images lie 10.5 Å apart. There, at one mean-value k-point, away from Γ, VASP relaxed 33 defect structures with PBEsol, and then, with r²SCAN, the best at each charge that the defect held. A relaxation stops, often at its first step in the second functional, once it is predicted to gain under 4 meV more in the first or 8 meV in the second, and that gain is counted. One that runs out of steps may have up to 50 meV left. The size correction (after Kumagai and Oba) uses a static permittivity of 13.0 to 15.3 by axis, from our DFT code's perturbation theory with r²SCAN. That functional gives this crystal a direct gap of only 0.52 eV, so the permittivity is a rough one, from a coarse k-mesh that avoids the points of high symmetry. Of three sites it is on the one that is lowest at a charge of −3, by 0.74 and 0.90 eV in PBEsol. Its other charges were started only there, and on another site its levels may differ. Of the eight sites that As has, only three were calculated.", "VASP then ran HSE06 on five of the defect's structures and on the perfect cell, with the atoms held. Those are the states that were stable in r²SCAN or might become so, and the hybrid hasn't tested any other charge. The valence-band top is the perfect cell's highest level, moved by r²SCAN's step from its k-point to the true top, and the gap of 1.1 eV is HSE06's by our DFT code.", "A carrier that is widely spread in r²SCAN isn't shown to be localised in the hybrid. In so small a cell its exchange with itself and the size correction then make its level too deep, so that isn't settled. In our tests such acceptors came out 0.15 to 0.35 eV deeper than measured.", "As the Fermi level rises through the gap, the defect's charge goes from +1 to −1, then −2, then −3. (+1/−1) lies 0.06 eV above the valence-band top and 1.05 eV below the conduction-band bottom. It takes more than one electron at once, but there the charge 0 lies 0.03 eV higher by a hydrogen-like estimate, so near that a negative U isn't shown. (−1/−2) isn't settled, and came out 0.34 eV above the valence-band top and 0.77 eV below the conduction-band bottom. (−2/−3) isn't settled, and came out 1.10 eV above the valence-band top and 0.01 eV below the conduction-band bottom.", "Counting from the valence-band top, the study from r²SCAN's energies, in the same gap, has (+1/−1) at 0.16 eV; (−1/−2) at 0.47 eV; (−2/−3) at 0.54 eV.", "At a charge of −3, its 3 nearest S (at first 2.21 to 2.37 Å away) move by up to 0.2 Å inwards. At a charge of −2, with one unpaired electron and 39% of the atoms' spin on one S, its 3 nearest S (at first 2.21 to 2.37 Å away) move about 0.05 Å inwards. At a charge of −1, its 3 nearest S (at first 2.21 to 2.37 Å away) move by up to 0.5 Å inwards, and two S have formed a bond of 2.13 Å. At a charge of +1, one S atom nearby moves 2.2 Å, into the empty site, and then has 2 S at 2.10 Å.", "At a charge of −1 or above, the vacancy's holes can bond the anions around it in many ways. So further starting structures brought those anions together, or moved one towards the empty site. The most promising new structures, if any, were also relaxed in r²SCAN, and count where it finds them clearly lower. A still lower one isn't ruled out. That near the conduction-band bottom, and at so high a charge, (−2/−3) may not lie in the gap at all, given the error of the correction for the cell's size. Not every starting structure settled in the search for a distortion that traps a hole at a charge of −3, so a lower state at a charge of −2 may have been missed.", "The study in r²SCAN has these doubts, which the hybrid hasn't tested. With the Fermi level at the conduction-band bottom, Cu on As's site and a distant vacancy of Cu together cost 0.8 eV less, so there this vacancy may turn into such a pair.", "The level (+1/−1) lies so near the valence-band top that the charge +1 may not be stable."], "on_the_method": {"known_error": "This sort of defect wasn't checked systematically, but donors' levels deeper than 0.1 eV were 0.3 eV from measured ones on average, and anion vacancies' 0.5 eV."}}, "run_times": {"this_property": ["Our DFT code, r²SCAN single point (38 atoms, 18 k-points): 11 s on 16 vCPUs (AMD EPYC).", "Our DFT code, HSE06 single point with band energies (38 atoms, 12 k-points, bands at 3 k-points): 6.2 min on 32 vCPUs (AMD EPYC).", "Our DFT code, r²SCAN single point with band energies (38 atoms, 36 k-points, bands at 4 k-points): 49 s on 16 vCPUs (AMD EPYC).", "Our DFT code, r²SCAN DFPT permittivity and Born charges with their ground state (38 atoms, 12 k-points): 25 min on 16 vCPUs (AMD EPYC).", "Our DFT code, r²SCAN DFPT Γ-point phonons with their ground state (38 atoms, 12 k-points): 8.3 min on 16 vCPUs (AMD EPYC).", "pydefect, finite-size charge corrections, 41 runs: 2 to 4 s each on 4 vCPUs, summing to 98 s.", "Its runs, timed or not, include those on the perfect crystal, and the semilocal search for the defect's structures."]}}